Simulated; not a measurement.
{"formula": "Rb4Au6Se3S2", "space_group": "P31m", "property": "Bader charges", "method": {"name": "r²SCAN+rVV10, with Bader's analysis of the density", "program": "our DFT code", "known_error": "In our tests on over 100 crystals, our DFT code's and VASP's mean charges of an element differed by 0.01 e in the median, and by about 0.3 e at most, in perchlorates, where our DFT code's match a calculation with all the electrons."}, "notes": ["A Bader charge is not an oxidation state: in a salt it's usually smaller, and in an alloy it also counts how the atoms share the space.", "Our own script averages the atoms' charges, and gives any maximum of the density on a bond between two like atoms of a non-metal or metalloid to those atoms.", "The values leave out spin–orbit coupling.", "The remaining notes are on the crystal's structure and ground state.", "The gap in r²SCAN+rVV10 is typically 20 to 30% too narrow, by our tests.", "With spin–orbit coupling a gap in r²SCAN+rVV10 is usually too narrow, so it needn't be nearer the real one than the gap without."], "structure": {"cell": {"a": 10.059, "c": 5.088}, "sites": [["Rb", "1a", 0, 0, 0], ["Rb", "3c", 0.406, 0, 0.3261], ["Au", "6d", 0.1744, 0.7183, 0.8034], ["Se", "3c", 0.7539, 0, 0.5207], ["S", "2b", "1/3", "2/3", 0.0632]], "relaxed_in": "r²SCAN+rVV10", "starting_structure": "a calculated one, made by putting other elements into a structure from the Materials Project or the Crystallography Open Database and relaxing it with the learned potential PET-OMat"}, "values": {"mean_charges_e": {"Rb": 0.82, "Au": -0.08, "Se": -0.59, "S": -0.51}, "mean_basin_volumes_Å3": {"Rb": 27.8, "Au": 30.6, "Se": 34.8, "S": 23.3}}, "ground_state": {"method": "r²SCAN+rVV10", "program": "our DFT code", "energy_above_hull_meV_per_atom": 7, "magnetic_order": "none"}, "run_times": {"this_property": ["Our DFT code, r²SCAN+rVV10 single point with Bader charges (15 atoms, 128 k-points): 22 s on 16 vCPUs (Intel Xeon)."]}}